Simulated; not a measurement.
{"formula": "V7O13", "space_group": "P-1", "property": "a calculation that gave no result", "of": {"calculation": "a swap", "settings": {"elements": "electronegative"}}, "method": {"name": "a swap, for the crystal as relaxed in r²SCAN+U (U = 1 eV on V)", "program": "dft"}, "notes": ["Those differ slightly, which adds to the error of any difference between the runs, and can by itself fail a check.", "The remaining notes are on the crystal's structure and ground state.", "r²SCAN+U can choose the wrong magnetic order, or give one to a crystal that really has none."], "caution": "The crystal's structure or ground state is in some doubt; see the notes after the results.", "structure": {"cell": {"a": 5.463, "b": 6.952, "c": 11.217, "alpha": 83.02, "beta": 90.13, "gamma": 72.36}, "sites": [["V", "1a", 0, 0, 0], ["V", "1c", 0, 0.5, 0], ["V", "2i", 0.207, 0.2818, 0.5602], ["V", "2i", 0.2165, 0.7816, 0.5532], ["V", "2i", 0.2013, 0.9949, 0.2946], ["V", "2i", 0.1967, 0.4869, 0.2854], ["V", "2i", 0.4102, 0.2532, 0.8591], ["V", "2i", 0.3901, 0.7603, 0.8522], ["O", "2i", 0.032, 0.4238, 0.8309], ["O", "2i", 0.0531, 0.5674, 0.5925], ["O", "2i", 0.1134, 0.7319, 0.9478], ["O", "2i", 0.1258, 0.7365, 0.3779], ["O", "2i", 0.1599, 0.8551, 0.7085], ["O", "2i", 0.1943, 0.0546, 0.4749], ["O", "2i", 0.2383, 0.9084, 0.137], ["O", "2i", 0.2859, 0.0313, 0.8968], ["O", "2i", 0.3257, 0.2152, 0.2508], ["O", "2i", 0.3642, 0.3299, 0.0141], ["O", "2i", 0.4213, 0.1881, 0.6794], ["O", "2i", 0.4575, 0.3376, 0.4449], ["O", "2i", 0.5075, 0.4871, 0.796]], "relaxed_in": "r²SCAN+U (U = 1 eV on V)", "starting_structure": "a calculated one from the Materials Project"}, "ground_state": {"method": "r²SCAN+U", "program": "dft", "energy_above_hull_meV_per_atom": 4, "magnetic_order": "ferromagnetic"}, "notes_on_the_results": {"notes": ["It was stopped before it finished.", "The remaining notes are on the crystal's structure and ground state.", "The crystal comes out as a metal with its U, which suits insulators: a U favours moments, and an order of charges or orbitals that would open a gap can be missed."]}, "run_times": {"this_calculation": ["Choice of a supercell: 1 s on 16 vCPUs (Intel Xeon).", "The learned potential PET-OMat, relaxations of a supercell with an antisite pair (120 atoms, 144 defect positions): 15 min on 16 vCPUs (AMD EPYC).", "r²SCAN+U relaxation in a fixed cell, unconverged, 54 runs (120 atoms, 12 k-points, spin-polarised): from 54 min (60 steps) to 99 min (62 steps) on 16 vCPUs (AMD EPYC), summing to 66 h.", "r²SCAN+U relaxation in a fixed cell, unfinished, 13 runs (120 atoms, 12 k-points, spin-polarised): 5.0 h each on 16 vCPUs (AMD EPYC), summing to 65 h.", "r²SCAN+U relaxation in a fixed cell, unfinished, 26 runs (120 atoms, 12 k-points, spin-polarised): 5.0 h each on 32 vCPUs (AMD EPYC), summing to 130 h.", "r²SCAN+U relaxation in a fixed cell, with its SCF unconverged, 52 runs (120 atoms, 12 k-points, spin-polarised): from 42 min to 3.7 h (15 steps) on 16 vCPUs (AMD EPYC), summing to 87 h.", "r²SCAN+U relaxation in a fixed cell, unfinished, 13 runs (120 atoms, 12 k-points, spin-polarised): 5.0 h each on 16 vCPUs (AMD EPYC), summing to 65 h.", "r²SCAN+U relaxation in a fixed cell, unconverged, 14 runs (120 atoms, 12 k-points, spin-polarised): from 46 min (60 steps) to 86 min (64 steps) on 16 vCPUs (AMD EPYC), summing to 15 h.", "r²SCAN+U single point (40 atoms, 432 k-points, spin-polarised): 3.0 min on 16 vCPUs (AMD EPYC).", "r²SCAN+U single point (40 atoms, 36 k-points, spin-polarised): 1.9 min on 4 vCPUs (AMD EPYC 9R45).", "r²SCAN+U relaxation in a fixed cell, 2 runs (120 atoms, 12 k-points, spin-polarised): 35 min (41 steps) and 60 min (60 steps) on 16 vCPUs (AMD EPYC).", "r²SCAN+U relaxation in a fixed cell, 60 runs (120 atoms, 12 k-points, spin-polarised): from 7.7 min (7 steps) to 66 min (35 steps) on 16 vCPUs, summing to 24 h.", "r²SCAN+U single point, 44 runs (120 atoms, 12 k-points, spin-polarised): 3.7 to 14 min each on 16 vCPUs (AMD EPYC), summing to 3.8 h.", "r²SCAN+U single point, with its SCF unconverged (120 atoms, 12 k-points, spin-polarised): 44 min on 16 vCPUs (AMD EPYC).", "r²SCAN+U single point (120 atoms, 12 k-points, spin-polarised): 26 min on 16 vCPUs (AMD EPYC).", "Together these used 9409 vCPU-hours."]}}